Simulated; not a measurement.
{"formula": "Ca3TeO6", "space_group": "P2_1/c", "property": "point defect", "of": {"defect": "Nd on Ca's site", "site": ["Ca", "4e", 0.2288, 0.0549, 0.745]}, "method": {"name": "HSE06 supercell at one k-point, with the atoms held where r²SCAN left them after a search in PBEsol, and corrected for its size, with the 4f electrons of Nd held in the core, as many as Nd³⁺ has", "program": "VASP 6.6.1, with our DFT code for the band gap and the permittivities, and pydefect 0.10.1 for the correction", "known_error": "This sort of defect wasn't checked systematically, but donors' levels deeper than 0.1 eV were 0.3 eV from measured ones on average, and anion vacancies' 0.5 eV; any level at which the 4f shell of Nd gains or loses an electron is missing, and so is any charge that needs one."}, "notes": ["Charges from +1 to −1 were calculated, in a supercell of 80 atoms whose images lie 11.1 Å apart. There, at one mean-value k-point, away from Γ, VASP relaxed twelve defect structures with PBEsol, and then, with r²SCAN, the best at each charge that the defect held. A relaxation stops, often at its first step in the second functional, once it is predicted to gain under 4 meV more in the first or 8 meV in the second, and that gain is counted. One that runs out of steps may have up to 50 meV left. The size correction (after Kumagai and Oba) uses a static permittivity of 11.5 to 17.8 by axis. Of two sites it is on the one that is lowest at a charge of +1, by 0.55 eV in PBEsol. Its other charges were started only there, and on another site its levels may differ.", "VASP then ran HSE06 on three of the defect's structures and on the perfect cell, with the atoms held. Those are the states that were stable in r²SCAN or might become so, and the hybrid hasn't tested any other charge. The valence-band top is the perfect cell's highest level, moved by r²SCAN's step from its k-point to the true top, and the gap of 5.5 eV is HSE06's by our DFT code. These values leave out spin–orbit coupling, which hardly changes the ground state's gap.", "The 4f electrons of Nd are held in the core, so any band edge, level or trapping that they would bring is left out.", "This Nd has its usual valence at a charge of +1, so at −1 the last electrons may be trapped on the host's atoms beside it. Only the nearest neighbours are listed, so longer bonds may be left out.", "The remaining notes are on the crystal's structure and ground state.", "The gap in r²SCAN is typically 20 to 30% too narrow, by our tests."], "caution": "Some of these results are doubtful; see the notes after them.", "values": {"host_band_gap_eV": 5.45, "stable_charges": [1, -1], "transition_levels": [{"charges": "+1/-1", "above_valence_band_eV": 4.45, "below_conduction_band_eV": 1.0}]}, "structure": {"cell": {"a": 5.566, "b": 5.812, "c": 9.742, "beta": 124.55}, "sites": [["Ca", "2a", 0, 0, 0], ["Ca", "4e", 0.2288, 0.0549, 0.745], ["Te", "2d", 0.5, 0, 0.5], ["O", "4e", 0.1689, 0.1784, 0.4505], ["O", "4e", 0.26, 0.7258, 0.43], ["O", "4e", 0.3885, 0.0542, 0.2752]], "relaxed_in": "r²SCAN", "starting_structure": "a calculated one from the Materials Project"}, "ground_state": {"method": "r²SCAN", "program": "our DFT code", "energy_above_hull_meV_per_atom": 0, "magnetic_order": "none"}, "notes_on_the_results": {"notes": ["As the Fermi level rises through the gap, the defect's charge goes from +1 to −1. (+1/−1) lies 4.45 eV above the valence-band top and 1.00 eV below the conduction-band bottom. It takes more than one electron at once (negative U), and there the charge 0 lies 0.23 eV higher.", "Counting from the valence-band top, the study from r²SCAN's energies, in the same gap, has (+1/0) at 4.02 eV; (0/−1) unsettled at 4.96 eV. That study's energy at a charge of 0 isn't plain r²SCAN's, whose self-interaction tends to spread a carrier. The trapped electron's energy is taken from its orbital, as calculated in the same structure without that carrier. Not all of that study's levels are settled.", "At a charge of +1, it has 8 O at 2.36 to 2.81 Å, where Ca had 8 O at 2.34 to 2.98 Å. At a charge of −1, it has 7 O at 2.26 to 2.69 Å, where Ca had 7 O at 2.34 to 2.79 Å.", "With self-interaction taken out, the study in r²SCAN traps an electron 1.43 eV from the conduction-band bottom, at a charge of 0. Methods can differ by half an eV or more on such a carrier, even on one structure.", "HSE06 often makes so wide a gap too narrow, by a few tenths of an eV or, in the widest, by over 2 eV, so levels may lie further from one edge or both than is given, and one just inside the true gap may be missed.", "Another form of this crystal is 2 meV per atom lower, so this one may be unstable to a distortion that this supercell can't hold."]}, "run_times": {"this_property": ["Our DFT code, r²SCAN single point (20 atoms, 36 k-points): 16 s on 4 vCPUs (AMD EPYC).", "Our DFT code, HSE06 single point with band energies (20 atoms, 24 k-points, bands at 5 k-points): 96 s on 16 vCPUs (AMD EPYC).", "Our DFT code, r²SCAN single point with band energies (20 atoms, 72 k-points, bands at 4 k-points): 18 s on 4 vCPUs (AMD EPYC).", "Our DFT code, r²SCAN DFPT Γ-point phonons, permittivity and Born charges with their ground state (20 atoms, 36 k-points, further k-points of its own for the field's response): 42 s on 16 vCPUs (AMD EPYC).", "pydefect, finite-size charge corrections, 21 runs: 2 to 5 s each on 4 vCPUs, summing to 58 s.", "Its runs, timed or not, include those on the perfect crystal, and the semilocal search for the defect's structures."]}}